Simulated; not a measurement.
{"material": "monolayer h-BN on Ga(010)", "family": "monolayer boron nitride on conductors", "design": {"channel": "h-BN", "contact": "Ga", "face": null}, "system": "monolayer h-BN on Ga(010)", "channel": "h-BN", "contact": "Ga", "contact_structure": "α-gallium", "contact_face": "(010)", "method": "One unstrained sheet on a slab of the contact, relaxed in r²SCAN+rVV10 by our DFT code, with 0.1 eV of Gaussian smearing, from a structure that the learned potential PET-MAD had chosen and relaxed. The Fermi level and the electrostatic potential are from r²SCAN+rVV10 single points in our DFT code. The work of separation is from r²SCAN+rVV10 single points on the whole and its two parts, in our DFT code. The free sheet's HSE06 band edges, from our DFT code, with corrections for spin–orbit coupling and the k-mesh from r²SCAN+rVV10 in VASP 6.6.1 (our patched build), are placed by the electrostatic potential at the sheet's innermost atoms. The values are the cells' weighted mean. The contact's top face has distorted and its underside hasn't, so the change in the vacuum level is counted from that top face, with the sheet removed and the contact's atoms left in place. That face's work function is from a single point on each bare slab, in r²SCAN+rVV10 in our DFT code, and wasn't checked against experiment.", "check_against_measurements": {"summary": "Against published spectra on nine clean conductors (graphite, and faces of Cu, Ni, Pt, Ir, Rh and Ru, such as those of Fernandez et al.), the hole barriers were all too low, by 0.49 eV on average. The change from one contact to another was 0.40 eV off (root mean square), against 0.93 for predicting no change, or 0.39 against 0.52 without Ni. Rh counts at the upper of its two bands, and Ru at an upper band that was read by eye from a figure of Brugger et al. (2008). With the value that they state, the change is 1.14 eV off, against 1.44. A tenth measured contact gave no result. The other properties, the metallic compounds and the layered conductors but graphite weren't compared. These figures are from single relaxations, with no second start close to the contact.", "properties": {"hole barrier": {"bar": "missed, with an error in a change of 1.14 eV if Ru counts at its source's own value, against a bar of 0.40 and 1.44 for predicting no change, though the least resolved change rests on the 0.40 eV that its upper band gives", "least_change_taken_as_resolved": "0.4 eV"}}}, "known_limit": "A grown sheet's large moiré, with its tightly and loosely bound regions, isn't represented. Free h-BN's calculated conduction edge lies at Γ and near the vacuum level, so it is probably a diffuse state outside the sheet, which a contact would move. It was shifted rigidly all the same. The barrier to the sheet's own band at K is about 0.5 eV higher. The relaxation finds one minimum, from a learned potential's choice, though the sheet may have both a close one and a distant one.", "limits": "This is an ideal, clean and static contact to an undoped sheet, unlike a metal that is evaporated straight onto one. The free sheet's edges are moved rigidly, which leaves out the contact's screening of the gap and the mixing of their states. Barriers read from transistors can be far lower. Only pure Fe, Co and Ni have spin, and no charge density wave is looked for, though a contact's free top layer can relax into one. The sheet can shift one thin slab's work function by up to about 0.3 eV.", "definitions": "The electron barrier is the sheet's conduction edge less the Fermi level, and the hole barrier the Fermi level less its valence edge. The spacing is between the two facing planes of atoms. The work of separation parts the two without letting either relax.", "free_sheet": {"structure": "honeycomb", "lattice_A": [2.499, 2.499], "ionisation_energy_eV": 6.576, "electron_affinity_eV": 0.955}, "values": {"electron_barrier_eV": 3.198, "hole_barrier_eV": 2.423, "work_function_of_slab_underside_eV": 4.82, "work_function_of_bare_top_face_eV": 4.58, "vacuum_level_change_on_adding_sheet_eV": -0.359, "rigid_work_of_separation_J_per_m2": 0.22, "spacing_between_outer_planes_A": 3.798}, "cells": [{"contact_thickness": "6 planes", "contact_strains": [0.0274, -0.0135], "area_A2": 81.15, "weight": 0.5, "values": {"electron_barrier_eV": 3.17, "hole_barrier_eV": 2.45, "work_function_of_slab_underside_eV": 4.792, "work_function_of_bare_top_face_eV": 4.559, "vacuum_level_change_on_adding_sheet_eV": -0.363, "rigid_work_of_separation_J_per_m2": 0.222, "spacing_between_outer_planes_A": 3.789}, "largest_force_eV_per_A": 0.02, "structure_from_learned_potential": {"cell_A": [[-2.499, 8.658, 0.0], [-8.748, -2.165, 0.0], [0.0, 0.0, 26.982]], "symbols": ["B", "N", "B", "N", "B", "N", "B", "N", "B", "N", "B", "N", "B", "N", "B", "N", "B", "N", "B", "N", "B", "N", "B", "N", "B", "N", "B", "N", "B", "N", "Ga", "Ga", "Ga", "Ga", "Ga", "Ga", "Ga", "Ga", "Ga", "Ga", "Ga", "Ga", "Ga", "Ga", "Ga", "Ga", "Ga", "Ga", "Ga", "Ga", "Ga", "Ga", "Ga", "Ga", "Ga", "Ga", "Ga", "Ga", "Ga", "Ga", "Ga", "Ga", "Ga", "Ga", "Ga", "Ga", "Ga", "Ga", "Ga", "Ga", "Ga", "Ga", "Ga", "Ga", "Ga", "Ga", "Ga", "Ga"], "positions_A": [[-8.806, -0.34, 19.89], [-8.805, 1.103, 19.891], [-10.056, 1.825, 19.924], [-10.054, 3.27, 19.928], [-11.304, 3.989, 19.942], [-11.305, 5.432, 19.915], [-6.305, -0.339, 19.868], [-6.305, 1.104, 19.892], [-7.556, 1.824, 19.895], [-7.555, 3.267, 19.911], [-8.804, 3.989, 19.9], [-8.804, 5.432, 19.871], [-10.054, 6.153, 19.879], [-10.054, 7.597, 19.865], [-3.806, -0.34, 19.919], [-3.806, 1.103, 19.957], [-5.056, 1.826, 19.946], [-5.056, 3.269, 19.978], [-6.306, 3.99, 19.935], [-6.306, 5.433, 19.92], [-7.555, 6.154, 19.882], [-7.555, 7.598, 19.87], [-1.307, -0.339, 19.922], [-1.306, 1.104, 19.923], [-2.555, 1.825, 19.952], [-2.556, 3.268, 19.966], [-3.805, 3.989, 19.982], [-3.805, 5.432, 19.974], [-5.056, 6.155, 19.94], [-5.056, 7.598, 19.929], [-5.693, 3.214, 16.484], [-1.351, 4.286, 16.39], [-4.149, -1.006, 15.602], [0.045, -0.091, 16.45], [-4.833, 5.769, 16.514], [-9.38, 4.599, 15.636], [-3.619, 1.481, 16.521], [-8.155, 0.232, 15.636], [-7.814, 2.682, 14.772], [-3.708, 3.786, 14.815], [-6.506, -1.624, 14.719], [-1.911, -0.374, 14.644], [-6.854, 5.133, 14.776], [-2.9, 6.222, 14.634], [-5.693, 1.061, 14.765], [-1.729, 2.154, 14.62], [-6.249, 5.411, 12.344], [-1.875, 6.494, 12.344], [-4.999, 1.082, 12.344], [-0.625, 2.165, 12.344], [-2.931, -0.725, 12.344], [-7.305, -1.808, 12.344], [-4.181, 3.604, 12.344], [-8.555, 2.522, 12.344], [-8.436, 4.87, 10.904], [-4.062, 5.953, 10.904], [-7.186, 0.541, 10.904], [-2.812, 1.623, 10.904], [-5.118, -1.266, 10.904], [-0.744, -0.184, 10.904], [-6.368, 3.063, 10.904], [-1.994, 4.145, 10.904], [-4.374, -1.082, 8.488], [0.0, 0.0, 8.488], [-5.624, 3.247, 8.488], [-1.25, 4.329, 8.488], [-3.556, 1.439, 8.488], [-7.93, 0.357, 8.488], [-4.806, 5.768, 8.488], [-9.18, 4.686, 8.488], [-6.561, -1.623, 7.0], [-2.187, -0.541, 7.0], [-7.811, 2.706, 7.0], [-3.437, 3.788, 7.0], [-5.743, 0.898, 7.0], [-1.369, 1.98, 7.0], [-6.993, 5.227, 7.0], [-2.619, 6.31, 7.0]]}, "structure_after_dft": {"cell_A": [[-2.499, 8.658, 0.0], [-8.748, -2.165, 0.0], [0.0, 0.0, 26.982]], "symbols": ["B", "N", "B", "N", "B", "N", "B", "N", "B", "N", "B", "N", "B", "N", "B", "N", "B", "N", "B", "N", "B", "N", "B", "N", "B", "N", "B", "N", "B", "N", "Ga", "Ga", "Ga", "Ga", "Ga", "Ga", "Ga", "Ga", "Ga", "Ga", "Ga", "Ga", "Ga", "Ga", "Ga", "Ga", "Ga", "Ga", "Ga", "Ga", "Ga", "Ga", "Ga", "Ga", "Ga", "Ga", "Ga", "Ga", "Ga", "Ga", "Ga", "Ga", "Ga", "Ga", "Ga", "Ga", "Ga", "Ga", "Ga", "Ga", "Ga", "Ga", "Ga", "Ga", "Ga", "Ga", "Ga", "Ga"], "positions_A": [[-8.814, -0.35, 19.928], [-8.813, 1.093, 19.929], [-10.063, 1.814, 19.966], [-10.062, 3.258, 19.959], [-11.312, 3.978, 19.973], [-11.312, 5.421, 19.952], [-6.313, -0.35, 19.908], [-6.313, 1.093, 19.933], [-7.563, 1.814, 19.925], [-7.563, 3.257, 19.931], [-8.813, 3.978, 19.922], [-8.813, 5.422, 19.897], [-10.063, 6.143, 19.909], [-10.063, 7.586, 19.899], [-3.814, -0.351, 19.968], [-3.815, 1.092, 20.021], [-5.065, 1.815, 19.992], [-5.064, 3.257, 20.02], [-6.313, 3.978, 19.963], [-6.314, 5.422, 19.956], [-7.563, 6.143, 19.913], [-7.563, 7.586, 19.915], [-1.315, -0.35, 19.963], [-1.315, 1.093, 19.967], [-2.564, 1.814, 20.005], [-2.564, 3.257, 20.02], [-3.814, 3.978, 20.02], [-3.813, 5.421, 20.011], [-5.063, 6.143, 19.977], [-5.064, 7.586, 19.975], [-5.715, 3.394, 16.445], [-1.461, 4.222, 16.544], [-4.23, -0.797, 15.705], [-0.074, -0.012, 16.5], [-4.78, 5.896, 16.636], [-9.438, 4.639, 15.479], [-3.632, 1.667, 16.762], [-8.188, 0.285, 15.278], [-7.812, 2.763, 14.816], [-3.663, 3.611, 14.756], [-6.508, -1.587, 14.752], [-1.938, -0.64, 14.646], [-6.858, 5.287, 14.795], [-2.914, 6.014, 14.621], [-5.654, 1.206, 14.758], [-1.787, 1.884, 14.634], [-6.249, 5.411, 12.334], [-1.875, 6.494, 12.334], [-4.999, 1.082, 12.334], [-0.625, 2.165, 12.334], [-2.931, -0.725, 12.334], [-7.305, -1.808, 12.334], [-4.181, 3.604, 12.334], [-8.555, 2.522, 12.334], [-8.436, 4.87, 10.883], [-4.062, 5.953, 10.883], [-7.186, 0.541, 10.883], [-2.812, 1.623, 10.883], [-5.118, -1.266, 10.883], [-0.744, -0.184, 10.883], [-6.368, 3.063, 10.883], [-1.994, 4.145, 10.883], [-4.374, -1.082, 8.47], [0.0, 0.0, 8.47], [-5.624, 3.247, 8.47], [-1.25, 4.329, 8.47], [-3.556, 1.439, 8.47], [-7.93, 0.357, 8.47], [-4.806, 5.768, 8.47], [-9.18, 4.686, 8.47], [-6.561, -1.623, 6.895], [-2.187, -0.541, 6.895], [-7.811, 2.706, 6.895], [-3.437, 3.788, 6.895], [-5.743, 0.898, 6.895], [-1.369, 1.98, 6.895], [-6.993, 5.227, 6.895], [-2.619, 6.31, 6.895]]}}, {"contact_thickness": "8 planes", "contact_strains": [0.0274, -0.0135], "area_A2": 81.15, "weight": 0.5, "values": {"electron_barrier_eV": 3.225, "hole_barrier_eV": 2.396, "work_function_of_slab_underside_eV": 4.849, "work_function_of_bare_top_face_eV": 4.602, "vacuum_level_change_on_adding_sheet_eV": -0.355, "rigid_work_of_separation_J_per_m2": 0.218, "spacing_between_outer_planes_A": 3.808}, "largest_force_eV_per_A": 0.011, "structure_from_learned_potential": {"cell_A": [[-2.499, 8.658, 0.0], [-8.748, -2.165, 0.0], [0.0, 0.0, 30.757]], "symbols": ["B", "N", "B", "N", "B", "N", "B", "N", "B", "N", "B", "N", "B", "N", "B", "N", "B", "N", "B", "N", "B", "N", "B", "N", "B", "N", "B", "N", "B", "N", "Ga", "Ga", "Ga", "Ga", "Ga", "Ga", "Ga", "Ga", "Ga", "Ga", "Ga", "Ga", "Ga", "Ga", "Ga", "Ga", "Ga", "Ga", "Ga", "Ga", "Ga", "Ga", "Ga", "Ga", "Ga", "Ga", "Ga", "Ga", "Ga", "Ga", "Ga", "Ga", "Ga", "Ga", "Ga", "Ga", "Ga", "Ga", "Ga", "Ga", "Ga", "Ga", "Ga", "Ga", "Ga", "Ga", "Ga", "Ga", "Ga", "Ga", "Ga", "Ga", "Ga", "Ga", "Ga", "Ga", "Ga", "Ga", "Ga", "Ga", "Ga", "Ga", "Ga", "Ga"], "positions_A": [[-18.778, 6.155, 23.674], [-18.779, 7.599, 23.645], [-20.028, 8.32, 23.658], [-20.029, 9.764, 23.643], [-21.279, 10.485, 23.67], [-21.279, 11.928, 23.669], [-16.28, 6.156, 23.706], [-16.281, 7.599, 23.693], [-17.53, 8.32, 23.655], [-17.53, 9.764, 23.646], [-18.779, 10.486, 23.645], [-18.779, 11.929, 23.668], [-20.029, 12.649, 23.67], [-20.028, 14.092, 23.682], [-13.78, 6.156, 23.756], [-13.78, 7.599, 23.751], [-15.03, 8.321, 23.716], [-15.03, 9.765, 23.706], [-16.279, 10.485, 23.697], [-16.28, 11.928, 23.737], [-17.53, 12.65, 23.722], [-17.53, 14.094, 23.75], [-11.282, 6.156, 23.7], [-11.28, 7.6, 23.701], [-12.531, 8.32, 23.72], [-12.531, 9.764, 23.696], [-13.781, 10.486, 23.702], [-13.78, 11.929, 23.704], [-15.029, 12.65, 23.732], [-15.03, 14.092, 23.743], [-5.398, 3.32, 19.374], [-1.205, 4.248, 20.223], [-4.432, -1.116, 20.245], [-0.095, -0.045, 20.161], [-4.86, 5.803, 20.299], [-9.383, 4.571, 19.416], [-3.565, 1.435, 20.277], [-8.116, 0.273, 19.424], [-7.757, 2.7, 18.492], [-3.15, 3.901, 18.416], [-6.559, -1.647, 18.538], [-2.43, -0.584, 18.578], [-6.928, 5.386, 18.537], [-2.946, 6.431, 18.407], [-5.594, 0.802, 18.548], [-1.619, 1.855, 18.411], [-6.249, 5.411, 16.118], [-1.875, 6.494, 16.118], [-4.999, 1.082, 16.118], [-0.625, 2.165, 16.118], [-2.931, -0.725, 16.118], [-7.305, -1.808, 16.118], [-4.181, 3.604, 16.118], [-8.555, 2.522, 16.118], [-8.436, 4.87, 14.701], [-4.062, 5.953, 14.701], [-7.186, 0.541, 14.701], [-2.812, 1.623, 14.701], [-5.118, -1.266, 14.701], [-0.744, -0.184, 14.701], [-6.368, 3.063, 14.701], [-1.994, 4.145, 14.701], [-4.374, -1.082, 12.325], [0.0, 0.0, 12.325], [-5.624, 3.247, 12.325], [-1.25, 4.329, 12.325], [-3.556, 1.439, 12.325], [-7.93, 0.357, 12.325], [-4.806, 5.768, 12.325], [-9.18, 4.686, 12.325], [-6.561, -1.623, 10.9], [-2.187, -0.541, 10.9], [-7.811, 2.706, 10.9], [-3.437, 3.788, 10.9], [-5.743, 0.898, 10.9], [-1.369, 1.98, 10.9], [-6.993, 5.227, 10.9], [-2.619, 6.31, 10.9], [-4.999, 1.082, 8.488], [-0.625, 2.165, 8.488], [-6.249, 5.411, 8.488], [-1.875, 6.494, 8.488], [-4.181, 3.604, 8.488], [-8.555, 2.522, 8.488], [-2.931, -0.725, 8.488], [-7.305, -1.808, 8.488], [-7.186, 0.541, 7.0], [-2.812, 1.623, 7.0], [-8.436, 4.87, 7.0], [-4.062, 5.953, 7.0], [-6.368, 3.063, 7.0], [-1.994, 4.145, 7.0], [-5.118, -1.266, 7.0], [-0.744, -0.184, 7.0]]}, "structure_after_dft": {"cell_A": [[-2.499, 8.658, 0.0], [-8.748, -2.165, 0.0], [0.0, 0.0, 30.757]], "symbols": ["B", "N", "B", "N", "B", "N", "B", "N", "B", "N", "B", "N", "B", "N", "B", "N", "B", "N", "B", "N", "B", "N", "B", "N", "B", "N", "B", "N", "B", "N", "Ga", "Ga", "Ga", "Ga", "Ga", "Ga", "Ga", "Ga", "Ga", "Ga", "Ga", "Ga", "Ga", "Ga", "Ga", "Ga", "Ga", "Ga", "Ga", "Ga", "Ga", "Ga", "Ga", "Ga", "Ga", "Ga", "Ga", "Ga", "Ga", "Ga", "Ga", "Ga", "Ga", "Ga", "Ga", "Ga", "Ga", "Ga", "Ga", "Ga", "Ga", "Ga", "Ga", "Ga", "Ga", "Ga", "Ga", "Ga", "Ga", "Ga", "Ga", "Ga", "Ga", "Ga", "Ga", "Ga", "Ga", "Ga", "Ga", "Ga", "Ga", "Ga", "Ga", "Ga"], "positions_A": [[-18.784, 6.149, 23.711], [-18.784, 7.592, 23.684], [-20.034, 8.314, 23.698], [-20.034, 9.757, 23.686], [-21.284, 10.478, 23.712], [-21.284, 11.921, 23.713], [-16.284, 6.149, 23.751], [-16.285, 7.592, 23.743], [-17.534, 8.313, 23.699], [-17.534, 9.757, 23.698], [-18.784, 10.479, 23.693], [-18.784, 11.922, 23.719], [-20.034, 12.643, 23.711], [-20.034, 14.086, 23.72], [-13.785, 6.148, 23.806], [-13.785, 7.592, 23.799], [-15.034, 8.313, 23.764], [-15.035, 9.757, 23.761], [-16.285, 10.478, 23.752], [-16.286, 11.92, 23.804], [-17.536, 12.643, 23.777], [-17.535, 14.086, 23.807], [-11.286, 6.149, 23.749], [-11.286, 7.592, 23.746], [-12.536, 8.313, 23.762], [-12.536, 9.756, 23.742], [-13.786, 10.478, 23.75], [-13.786, 11.921, 23.752], [-15.035, 12.643, 23.787], [-15.035, 14.085, 23.8], [-5.418, 3.458, 19.329], [-1.313, 4.282, 20.29], [-4.453, -1.008, 20.269], [-0.223, -0.058, 20.307], [-4.828, 5.927, 20.505], [-9.396, 4.61, 19.177], [-3.486, 1.525, 20.426], [-8.162, 0.31, 19.179], [-7.751, 2.751, 18.505], [-3.118, 3.789, 18.391], [-6.54, -1.584, 18.571], [-2.444, -0.682, 18.541], [-6.881, 5.509, 18.534], [-2.996, 6.319, 18.415], [-5.555, 0.898, 18.56], [-1.67, 1.723, 18.385], [-6.249, 5.411, 16.117], [-1.875, 6.494, 16.117], [-4.999, 1.082, 16.117], [-0.625, 2.165, 16.117], [-2.931, -0.725, 16.117], [-7.305, -1.808, 16.117], [-4.181, 3.604, 16.117], [-8.555, 2.522, 16.117], [-8.436, 4.87, 14.69], [-4.062, 5.953, 14.69], [-7.186, 0.541, 14.69], [-2.812, 1.623, 14.69], [-5.118, -1.266, 14.69], [-0.744, -0.184, 14.69], [-6.368, 3.063, 14.69], [-1.994, 4.145, 14.69], [-4.374, -1.082, 12.308], [0.0, 0.0, 12.308], [-5.624, 3.247, 12.308], [-1.25, 4.329, 12.308], [-3.556, 1.439, 12.308], [-7.93, 0.357, 12.308], [-4.806, 5.768, 12.308], [-9.18, 4.686, 12.308], [-6.561, -1.623, 10.873], [-2.187, -0.541, 10.873], [-7.811, 2.706, 10.873], [-3.437, 3.788, 10.873], [-5.743, 0.898, 10.873], [-1.369, 1.98, 10.873], [-6.993, 5.227, 10.873], [-2.619, 6.31, 10.873], [-4.999, 1.082, 8.47], [-0.625, 2.165, 8.47], [-6.249, 5.411, 8.47], [-1.875, 6.494, 8.47], [-4.181, 3.604, 8.47], [-8.555, 2.522, 8.47], [-2.931, -0.725, 8.47], [-7.305, -1.808, 8.47], [-7.186, 0.541, 6.89], [-2.812, 1.623, 6.89], [-8.436, 4.87, 6.89], [-4.062, 5.953, 6.89], [-6.368, 3.063, 6.89], [-1.994, 4.145, 6.89], [-5.118, -1.266, 6.89], [-0.744, -0.184, 6.89]]}}], "notes_on_the_results": {"notes": ["in the first cell, the contact's top atoms have rearranged, by up to 0.78 Å over the learned potential's relaxation and DFT's, while the slab's underside was held flat, so the barriers include any change that this makes in the contact", "in the second cell, the contact's top atoms have rearranged, by up to 0.78 Å over the learned potential's relaxation and DFT's, while the slab's underside was held flat, so the barriers include any change that this makes in the contact"]}, "run_times": ["starting structure from the learned potential PET-MAD, 2 runs (78 to 94 atoms): 64 to 73 s each on 16 vCPUs (AMD EPYC).", "r²SCAN+rVV10 relaxation in our DFT code, 2 runs (78 to 94 atoms): 410 to 447 s each on 16 vCPUs (AMD EPYC).", "r²SCAN+rVV10 single point in our DFT code, 2 runs (78 to 94 atoms): 77 to 115 s each on 60 vCPUs (AMD EPYC).", "r²SCAN+rVV10 single points on the whole and its two parts in our DFT code, 2 runs (78 to 94 atoms): 117 to 168 s each on 16 vCPUs (AMD EPYC).", "single point in r²SCAN+rVV10, in our DFT code, 2 runs (48 to 64 atoms): 67 to 130 s each on 16 vCPUs (Intel Xeon)."]}